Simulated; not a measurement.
{"formula": "Ba2HoCu3O7", "space_group": "Pmmm", "property": "electric field gradients and quadrupole couplings", "method": {"name": "r²SCAN", "program": "our DFT code", "known_error": "In our tests on 74 crystals, none a known magnet or with a U, 83 quadrupole couplings lay typically 10% from the measured ones, but small ones can be far off, and in four salts with nearly degenerate d orbitals Fe's Mössbauer splittings were mostly 1.6 to 3 times too large."}, "notes": ["The gradients are for atoms at rest. Vzz is the tensor's principal value of largest size. A coupling is the size of eQVzz/h, for the isotope's tabulated quadrupole moment Q (Stone, IAEA, INDC(NDS)-0833, 2021). A site's number counts its element's sites in the structure's order.", "The gradients are those of the magnetic state, whose order, uneven filling of the orbitals or slight distortion can give a site a gradient or an asymmetry that the structure's symmetry forbids. Where it makes a site's atoms differ, the largest is given. An NQR line leaves out the hyperfine field of that order, which would split it.", "In our tests on five metals of lanthanides with 4f in the core, each relaxed in both codes, our DFT code's and VASP's gradients at atoms other than the lanthanide and Pt differed by up to a quarter, and small ones and their asymmetries by more.", "Any hyperfine field from the 4f moments of Ho is left out.", "The remaining notes are on the crystal's structure and ground state.", "Ho is calculated as trivalent, with its 4f electrons held in the core, so their moment and levels are left out. Its PAW file is pslibrary's, regenerated with an added f projector that was set by agreement with VASP.", "Without a U, r²SCAN can turn an insulating oxide or halide with moments into a metal.", "r²SCAN can give a metal moments that are too large, or that the real one lacks, and can choose the wrong order."], "caution": "Some of these results are doubtful; see the notes after them.", "values": {"sites": {"Ba": {"Vzz_1e21_V_per_m2": 10.7, "asymmetry": 0.94, "isotope": "137Ba", "quadrupole_coupling_size_MHz": 61.0, "highest_NQR_line_MHz": 34.7}, "Ho": {"Vzz_1e21_V_per_m2": null}, "Cu1": {"Vzz_1e21_V_per_m2": 6.71, "asymmetry": 0.67, "Vzz_axis": "along b (towards a neighbouring O)", "isotope": "63Cu", "quadrupole_coupling_size_MHz": 35.7, "highest_NQR_line_MHz": 19.1}, "Cu2": {"Vzz_1e21_V_per_m2": -7.92, "asymmetry": 0.01, "Vzz_axis": "along c", "isotope": "63Cu", "quadrupole_coupling_size_MHz": 42.1, "highest_NQR_line_MHz": 21.1}, "O1": {"Vzz_1e21_V_per_m2": 18.7, "asymmetry": 0.42, "isotope": "17O", "quadrupole_coupling_size_MHz": 11.6, "highest_NQR_line_MHz": 3.36}, "O2": {"Vzz_1e21_V_per_m2": 11.7, "asymmetry": 0.22, "isotope": "17O", "quadrupole_coupling_size_MHz": 7.24, "highest_NQR_line_MHz": 2.15}, "O3": {"Vzz_1e21_V_per_m2": 11.8, "asymmetry": 0.21, "isotope": "17O", "quadrupole_coupling_size_MHz": 7.33, "highest_NQR_line_MHz": 2.18}, "O4": {"Vzz_1e21_V_per_m2": 12.9, "asymmetry": 0.29, "isotope": "17O", "quadrupole_coupling_size_MHz": 8.0, "highest_NQR_line_MHz": 2.36}}}, "structure": {"cell": {"a": 3.811, "b": 3.863, "c": 11.622}, "sites": [["Ba", "2q", 0, 0, 0.3174], ["Ho", "1a", 0, 0, 0], ["Cu", "1h", 0.5, 0.5, 0.5], ["Cu", "2t", 0.5, 0.5, 0.1442], ["O", "1d", 0.5, 0, 0.5], ["O", "2r", 0, 0.5, 0.1207], ["O", "2s", 0.5, 0, 0.1211], ["O", "2t", 0.5, 0.5, 0.3408]], "relaxed_in": "r²SCAN", "starting_structure": "a calculated one from the Materials Project"}, "ground_state": {"method": "r²SCAN", "program": "our DFT code", "energy_above_hull_meV_per_atom": 11, "magnetic_order_without_4f_moments": "antiferromagnetic"}, "notes_on_the_results": {"notes": ["In 10²¹ V/m², Vzz comes out as +3.64 (asymmetry 0.99) at Ho. That isn't given as a value, since the 4f electrons are frozen as a round shell, which leaves out their own gradient.", "By Löwdin's projections, Cu1's d orbitals hold 9.26 electrons, and dxy + dx²−y² − (dxz + dyz)/2 − dz² is +0.23, with z along the axis of Vzz; Cu2's d orbitals hold 9.30 electrons, and dxy + dx²−y² − (dxz + dyz)/2 − dz² is −0.47, with z along the axis of Vzz. These counts move charge from anions to cations, so they compare only between sites with like neighbours, and to about 0.03 electron. A positive imbalance makes Vzz more positive, but uneven p orbitals, which aren't counted, often outweigh it.", "At Ba, O1, O2, O3 and O4, a coarser mesh of k-points may change the gradient by up to a quarter, or by 0.04 × 10²¹ V/m² where it is small.", "Where the asymmetry is near 1, Vzz's sign and axis say little."]}, "run_times": {"this_property": ["Our DFT code, r²SCAN single point with electric field gradients, 2 runs (26 atoms, spin-polarised): 45 s (144 k-points) and 90 s (384 k-points) on 16 vCPUs (AMD EPYC).", "Our DFT code, r²SCAN single point (26 atoms, 243 k-points, spin-polarised): 82 s on 16 vCPUs (AMD EPYC).", "Together these used 58 vCPU-minutes."]}}